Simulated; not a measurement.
{"formula": "Rh4GeAs3", "space_group": "Pm", "property": "orbital make-up of the electronic states", "method": {"name": "r²SCAN, with Löwdin's projections of the states", "program": "our DFT code", "known_error": "In our tests on 61 crystals, our DFT code and VASP agreed within 0.05 eV on a centre and 1 point on a share nine times in ten, but another choice of orbitals often changes a share by 10 to 60% of itself, and typically moves a centre by 0.1 eV, or by 0.3 for an early metal's d and 0.7 for a metal's p."}, "notes": ["Our DFT code projects the states on free atoms' orbitals, made orthogonal by Löwdin's method, and our own script averages over energy, so counts and shares are approximate.", "A shell's centre is the mean energy of the middle 80% of its filled states, over all its element's atoms, and its marks are the means around their 10% and 90% points. Its count includes its share of the bonds, so a formally empty shell has one too.", "Energies are from the Fermi level, and states are counted down to −12 eV, or −17 for Ge 4s, Ge 4p, As 4s and As 4p. A shell may have gaps between its marks, so its centre is a mean and needn't be a level. Weight in a distant band can pull a mark far out, and the centre too.", "Densities of states are of both spins, and are converged to about 5%, except beside narrow peaks and in dips. Those at the Fermi level are averaged over about 0.1 eV, so beside a steep edge they take in its tail.", "The rest of the states lies in shells that aren't named, such as most elements' outer s, or in no orbital, as between the atoms. Most metals' empty p shells aren't projected on, so their neighbours' counts and shares take in part of that weight."], "values": {"filled_shells": {"Rh 4d": {"electrons_per_atom": 8.2, "centre_eV": -3.25, "lower_mark_eV": -5.7, "upper_mark_eV": -1.4}, "Ge 4s": {"electrons_per_atom": 1.4, "centre_eV": -9.47, "lower_mark_eV": -10.6, "upper_mark_eV": -4.5}, "Ge 4p": {"electrons_per_atom": 2.6, "centre_eV": -4.19, "lower_mark_eV": -7.7, "upper_mark_eV": -1.4}, "As 4s": {"electrons_per_atom": 1.6, "centre_eV": -12.22, "lower_mark_eV": -13.6, "upper_mark_eV": -6.7}, "As 4p": {"electrons_per_atom": 3.3, "centre_eV": -4.83, "lower_mark_eV": -7.1, "upper_mark_eV": -1.6}}, "states_at_the_fermi_level_per_eV_per_atom": 0.4, "mean_states_per_eV_per_atom_in_ranges_from_the_fermi_level": {"−1.5 to 0 eV": 0.49, "−0.3 to 0 eV": 0.3, "0 to 0.3 eV": 0.38, "0 to 1.5 eV": 0.44}, "shares_at_the_fermi_level_percent": {"Rh 4d": 63, "As 4p": 22, "As 4s": 6, "Ge 4p": 4, "Ge 4s": 1, "the rest": 4}, "states_at_the_fermi_level_per_eV_per_atom_of_its_element": {"Rh 4d": 0.5, "Ge 4s": 0.042, "Ge 4p": 0.14, "As 4s": 0.061, "As 4p": 0.23}}, "structure": {"cell": {"a": 5.591, "b": 3.619, "c": 6.103, "beta": 90.09}, "sites": [["Rh", "1a", 0, 0, 0], ["Rh", "1a", 0.4993, 0, 0.8931], ["Rh", "1b", 0.0004, 0.5, 0.3916], ["Rh", "1b", 0.4979, 0.5, 0.499], ["Ge", "1a", 0.8043, 0, 0.6077], ["As", "1a", 0.3064, 0, 0.2813], ["As", "1b", 0.1875, 0.5, 0.777], ["As", "1b", 0.6959, 0.5, 0.1086]], "relaxed_in": "r²SCAN", "starting_structure": "a calculated one from the Open Quantum Materials Database"}, "ground_state": {"method": "r²SCAN", "program": "our DFT code", "energy_above_hull_meV_per_atom": 7, "magnetic_order": "none"}, "notes_on_the_results": {"notes": ["Within 1.5 eV of the Fermi level the density of states, per eV and atom and averaged over about 0.1 eV, is highest (1.15) at −1.35 eV. Within 1.5 eV of the Fermi level it is lowest (0.18) at −0.40 eV."]}, "run_times": {"this_property": ["Our DFT code, r²SCAN single point with density of states (8 atoms, 420 k-points, 2,376-point k-mesh for the density of states): 67 s on 16 vCPUs (AMD EPYC)."]}}